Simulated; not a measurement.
{"formula": "AgCo3(HPO4)2(PO4)", "space_group": "C2/c", "property": "electric field gradients and quadrupole couplings", "method": {"name": "r²SCAN+U (U = 2.3 eV on Co)", "program": "dft", "known_error": "In our tests on 74 crystals, none a known magnet or with a U, 83 quadrupole couplings lay typically 10% from the measured ones, but small ones can be far off, and in four salts with nearly degenerate d orbitals Fe's Mössbauer splittings were mostly 1.6 to 3 times too large."}, "notes": ["The gradients are for atoms at rest. Vzz is the tensor's principal value of largest size. A coupling is the size of eQVzz/h, for the isotope's tabulated quadrupole moment Q (Stone, IAEA, INDC(NDS)-0833, 2021). A site's number counts its element's sites in the structure's order.", "The gradients are those of the magnetic state, whose order, uneven filling of the orbitals or slight distortion can give a site a gradient or an asymmetry that the structure's symmetry forbids. Where it makes a site's atoms differ, the largest is given. An NQR line leaves out the hyperfine field of that order, which would split it.", "Our tests had no ²H. Where water or a CH₃, NH₃ or NH₄ group turns, a measured coupling is an average, and can be far smaller.", "The remaining notes are on the crystal's structure and ground state.", "In our tests on oxides, the gap in r²SCAN with a U missed measured ones by 0.5 eV on average, and was about as often too wide as too narrow.", "r²SCAN+U can choose the wrong magnetic order, or give one to a crystal that really has none."], "caution": "The crystal's structure or ground state is in some doubt; see the notes after the results.", "values": {"sites": {"Ag": {"Vzz_1e21_V_per_m2": 7.82, "asymmetry": 0.65}, "Co1": {"Vzz_1e21_V_per_m2": -8.46, "asymmetry": 0.06, "Vzz_axis": "at 82° to its shortest bond (to O)", "isotope": "59Co", "quadrupole_coupling_size_MHz": 85.9, "highest_NQR_line_MHz": 18.4}, "Co2": {"Vzz_1e21_V_per_m2": 9.14, "asymmetry": 0.24, "Vzz_axis": "at 54° to its shortest bond (to O)", "isotope": "59Co", "quadrupole_coupling_size_MHz": 92.9, "highest_NQR_line_MHz": 19.8}, "H": {"Vzz_1e21_V_per_m2": 1.48, "asymmetry": 0.31, "isotope": "2H", "quadrupole_coupling_size_MHz": 0.102, "highest_NQR_line_MHz": 0.085}, "P1": {"Vzz_1e21_V_per_m2": -0.28, "asymmetry": 0.2}, "P2": {"Vzz_1e21_V_per_m2": 3.14, "asymmetry": 0.11}, "O1": {"Vzz_1e21_V_per_m2": 9.27, "asymmetry": 0.57, "isotope": "17O", "quadrupole_coupling_size_MHz": 5.74, "highest_NQR_line_MHz": 1.63}, "O2": {"Vzz_1e21_V_per_m2": 9.11, "asymmetry": 0.64, "isotope": "17O", "quadrupole_coupling_size_MHz": 5.64, "highest_NQR_line_MHz": 1.58}, "O3": {"Vzz_1e21_V_per_m2": -11.4, "asymmetry": 0.78, "isotope": "17O", "quadrupole_coupling_size_MHz": 7.04, "highest_NQR_line_MHz": 1.93}, "O4": {"Vzz_1e21_V_per_m2": 9.3, "asymmetry": 0.62, "isotope": "17O", "quadrupole_coupling_size_MHz": 5.75, "highest_NQR_line_MHz": 1.62}, "O5": {"Vzz_1e21_V_per_m2": 8.75, "asymmetry": 0.31, "isotope": "17O", "quadrupole_coupling_size_MHz": 5.41, "highest_NQR_line_MHz": 1.6}, "O6": {"Vzz_1e21_V_per_m2": 9.58, "asymmetry": 0.58, "isotope": "17O", "quadrupole_coupling_size_MHz": 5.93, "highest_NQR_line_MHz": 1.68}}}, "structure": {"cell": {"a": 11.969, "b": 12.201, "c": 6.513, "beta": 114.28}, "sites": [["Ag", "4e", 0, 0.0415, 0.25], ["Co", "4e", 0, 0.7221, 0.25], ["Co", "8f", 0.2118, 0.1634, 0.6217], ["H", "8f", 0.1171, 0.4905, 0.8107], ["P", "4e", 0, 0.3191, 0.25], ["P", "8f", 0.2195, 0.1122, 0.1107], ["O", "8f", 0.0354, 0.2451, 0.4625], ["O", "8f", 0.1076, 0.3934, 0.2678], ["O", "8f", 0.1405, 0.4072, 0.8438], ["O", "8f", 0.1564, 0.1727, 0.8867], ["O", "8f", 0.161, 0, 0.1028], ["O", "8f", 0.2162, 0.1802, 0.3046]], "relaxed_in": "r²SCAN+U (U = 2.3 eV on Co)", "starting_structure": "a measured one from the Crystallography Open Database"}, "ground_state": {"method": "r²SCAN+U", "program": "dft", "energy_above_hull_meV_per_atom": 0, "magnetic_order": "ferrimagnetic", "kind_of_order_is_decided_in_this_method": false}, "notes_on_the_results": {"notes": ["By Löwdin's projections, Co1's d orbitals hold 7.18 electrons, and dxy + dx²−y² − (dxz + dyz)/2 − dz² is −0.31, with z along the axis of Vzz; Co2's d orbitals hold 7.21 electrons, and dxy + dx²−y² − (dxz + dyz)/2 − dz² is +0.28, with z along the axis of Vzz. These counts move charge from anions to cations, so they compare only between sites with like neighbours, and to about 0.03 electron. A positive imbalance makes Vzz more positive, but uneven p orbitals, which aren't counted, often outweigh it.", "The remaining notes are on the crystal's structure and ground state.", "The magnetic order is undecided, since the lowest states are too close to rank with confidence.", "The electrons with a U may settle in several states, and this is the lowest that a search found in this cell."]}, "run_times": {"this_property": ["r²SCAN+U single point with electric field gradients (42 atoms, 96 k-points, spin-polarised): 2.7 min on 16 vCPUs (AMD EPYC).", "r²SCAN+U single point (42 atoms, 96 k-points, spin-polarised): 2.9 min on 16 vCPUs (AMD EPYC).", "Together these used 90 vCPU-minutes."]}}